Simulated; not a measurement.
{"formula": "C24H30O18P6Tb2", "space_group": "P-1", "property": "electric field gradients and quadrupole couplings", "method": {"name": "r²SCAN+rVV10", "program": "our DFT code", "known_error": "In our tests on 74 crystals, 83 quadrupole couplings of various elements lay typically 10% from the measured ones, and within 25% four times in five, though small ones can be far off."}, "notes": ["The gradients are for atoms at rest. Vzz is the tensor's principal value of largest size. A coupling is the size of eQVzz/h, for the isotope's tabulated quadrupole moment Q (Stone, IAEA, INDC(NDS)-0833, 2021). A site's number counts its element's sites in the structure's order.", "Our tests had no ²H. Where water or a CH₃, NH₃ or NH₄ group turns, a measured coupling is an average, and can be far smaller.", "Any hyperfine field from the 4f moments of Tb is left out.", "The remaining notes are on the crystal's structure and ground state.", "Tb is calculated as trivalent, with its 4f electrons held in the core, so their moment and levels are left out. Its PAW file is pslibrary's, regenerated with an added f projector that was set by agreement with VASP.", "Tb's filled 4f level can really lie above the anions' bands, and narrow the gap greatly.", "The gap in r²SCAN+rVV10 is usually too narrow, unless a real 4f level lies inside it."], "caution": "Some of these results are doubtful; see the notes after them.", "structure": {"cell": {"a": 8.929, "b": 9.316, "c": 12.034, "alpha": 67.91, "beta": 70.1, "gamma": 64.64}, "sites": [["Tb", "2i", 0.1579, 0.2023, 0.0065], ["H", "2i", 0.0388, 0.7465, 0.4985], ["H", "2i", 0.1025, 0.938, 0.7797], ["H", "2i", 0.0911, 0.867, 0.6057], ["H", "2i", 0.125, 0.3968, 0.3148], ["H", "2i", 0.173, 0.5416, 0.6938], ["H", "2i", 0.184, 0.0818, 0.4346], ["H", "2i", 0.2455, 0.7391, 0.3082], ["H", "2i", 0.2944, 0.5904, 0.2314], ["H", "2i", 0.3033, 0.2508, 0.6022], ["H", "2i", 0.3299, 0.8377, 0.9969], ["H", "2i", 0.3861, 0.4294, 0.7037], ["H", "2i", 0.3688, 0.9552, 0.7023], ["H", "2i", 0.416, 0.658, 0.894], ["H", "2i", 0.3967, 0.4687, 0.4359], ["H", "2i", 0.4206, 0.1854, 0.3166], ["C", "2i", 0.0208, 0.6382, 0.4996], ["C", "2i", 0.0708, 0.4424, 0.396], ["C", "2i", 0.0933, 0.5825, 0.3942], ["C", "2i", 0.1907, 0.674, 0.2826], ["C", "2i", 0.2236, 0.8391, 0.5587], ["C", "2i", 0.2873, 0.5509, 0.7009], ["C", "2i", 0.2754, 0.9606, 0.4633], ["C", "2i", 0.3409, 0.6826, 0.5964], ["C", "2i", 0.4455, 0.9306, 0.4045], ["C", "2i", 0.4366, 0.2254, 0.5578], ["C", "2i", 0.4997, 0.9366, 0.6975], ["C", "2i", 0.4891, 0.3476, 0.4634], ["P", "2i", 0.0584, 0.8275, 0.1776], ["P", "2i", 0.242, 0.5837, 0.8484], ["P", "2i", 0.4888, 0.0666, 0.1552], ["O", "2i", 0.0112, 0.2577, 0.8669], ["O", "2i", 0.0888, 0.0572, 0.7439], ["O", "2i", 0.1027, 0.751, 0.8552], ["O", "2i", 0.1588, 0.931, 0.0753], ["O", "2i", 0.1907, 0.4438, 0.9458], ["O", "2i", 0.3051, 0.1177, 0.1522], ["O", "2i", 0.3946, 0.0935, 0.8773], ["O", "2i", 0.4154, 0.5796, 0.8567], ["O", "2i", 0.4388, 0.7909, 0.9396]], "relaxed_in": "r²SCAN+rVV10", "starting_structure": "a measured one from the Crystallography Open Database"}, "values": {"sites": {"Tb": {"Vzz_1e21_V_per_m2": null}, "H1": {"Vzz_1e21_V_per_m2": 2.89, "asymmetry": 0.08, "isotope": "2H", "quadrupole_coupling_size_MHz": 0.2, "highest_NQR_line_MHz": 0.154}, "H2": {"Vzz_1e21_V_per_m2": 2.84, "asymmetry": 0.13, "isotope": "2H", "quadrupole_coupling_size_MHz": 0.196, "highest_NQR_line_MHz": 0.153}, "H3": {"Vzz_1e21_V_per_m2": 2.86, "asymmetry": 0.06, "isotope": "2H", "quadrupole_coupling_size_MHz": 0.197, "highest_NQR_line_MHz": 0.151}, "H4": {"Vzz_1e21_V_per_m2": 2.83, "asymmetry": 0.07, "isotope": "2H", "quadrupole_coupling_size_MHz": 0.195, "highest_NQR_line_MHz": 0.15}, "H5": {"Vzz_1e21_V_per_m2": 2.72, "asymmetry": 0.03, "isotope": "2H", "quadrupole_coupling_size_MHz": 0.188, "highest_NQR_line_MHz": 0.142}, "H6": {"Vzz_1e21_V_per_m2": 2.95, "asymmetry": 0.08, "isotope": "2H", "quadrupole_coupling_size_MHz": 0.204, "highest_NQR_line_MHz": 0.157}, "H7": {"Vzz_1e21_V_per_m2": 2.69, "asymmetry": 0.03, "isotope": "2H", "quadrupole_coupling_size_MHz": 0.186, "highest_NQR_line_MHz": 0.141}, "H8": {"Vzz_1e21_V_per_m2": 2.66, "asymmetry": 0.03, "isotope": "2H", "quadrupole_coupling_size_MHz": 0.184, "highest_NQR_line_MHz": 0.139}, "H9": {"Vzz_1e21_V_per_m2": 2.83, "asymmetry": 0.07, "isotope": "2H", "quadrupole_coupling_size_MHz": 0.196, "highest_NQR_line_MHz": 0.15}, "H10": {"Vzz_1e21_V_per_m2": 2.48, "asymmetry": 0.18, "isotope": "2H", "quadrupole_coupling_size_MHz": 0.171, "highest_NQR_line_MHz": 0.136}, "H11": {"Vzz_1e21_V_per_m2": 2.71, "asymmetry": 0.04, "isotope": "2H", "quadrupole_coupling_size_MHz": 0.187, "highest_NQR_line_MHz": 0.142}, "H12": {"Vzz_1e21_V_per_m2": 2.72, "asymmetry": 0.04, "isotope": "2H", "quadrupole_coupling_size_MHz": 0.188, "highest_NQR_line_MHz": 0.143}, "H13": {"Vzz_1e21_V_per_m2": 2.98, "asymmetry": 0.09, "isotope": "2H", "quadrupole_coupling_size_MHz": 0.206, "highest_NQR_line_MHz": 0.159}, "H14": {"Vzz_1e21_V_per_m2": 2.91, "asymmetry": 0.07, "isotope": "2H", "quadrupole_coupling_size_MHz": 0.201, "highest_NQR_line_MHz": 0.154}, "H15": {"Vzz_1e21_V_per_m2": 2.74, "asymmetry": 0.04, "isotope": "2H", "quadrupole_coupling_size_MHz": 0.19, "highest_NQR_line_MHz": 0.144}, "C1": {"Vzz_1e21_V_per_m2": 2.75, "asymmetry": 0.12}, "C2": {"Vzz_1e21_V_per_m2": 2.65, "asymmetry": 0.22}, "C3": {"Vzz_1e21_V_per_m2": 2.45, "asymmetry": 0.68}, "C4": {"Vzz_1e21_V_per_m2": -0.59, "asymmetry": 0.92}, "C5": {"Vzz_1e21_V_per_m2": 2.59, "asymmetry": 0.26}, "C6": {"Vzz_1e21_V_per_m2": -0.48, "asymmetry": 0.99}, "C7": {"Vzz_1e21_V_per_m2": 2.72, "asymmetry": 0.19}, "C8": {"Vzz_1e21_V_per_m2": 2.39, "asymmetry": 0.67}, "C9": {"Vzz_1e21_V_per_m2": 2.6, "asymmetry": 0.6}, "C10": {"Vzz_1e21_V_per_m2": 2.84, "asymmetry": 0.13}, "C11": {"Vzz_1e21_V_per_m2": -0.73, "asymmetry": 0.43}, "C12": {"Vzz_1e21_V_per_m2": 2.8, "asymmetry": 0.17}, "P1": {"Vzz_1e21_V_per_m2": 3.94, "asymmetry": 0.57}, "P2": {"Vzz_1e21_V_per_m2": 3.54, "asymmetry": 0.78}, "P3": {"Vzz_1e21_V_per_m2": 5.4, "asymmetry": 0.31}, "O1": {"Vzz_1e21_V_per_m2": 7.8, "asymmetry": 0.06, "Vzz_axis": "towards a neighbouring P", "isotope": "17O", "quadrupole_coupling_size_MHz": 4.83, "highest_NQR_line_MHz": 1.45}, "O2": {"Vzz_1e21_V_per_m2": 11.9, "asymmetry": 0.7, "Vzz_axis": "at 31° to the line to its nearest atom, an H", "isotope": "17O", "quadrupole_coupling_size_MHz": 7.38, "highest_NQR_line_MHz": 2.05}, "O3": {"Vzz_1e21_V_per_m2": 8.39, "asymmetry": 0.15, "Vzz_axis": "towards a neighbouring P", "isotope": "17O", "quadrupole_coupling_size_MHz": 5.19, "highest_NQR_line_MHz": 1.55}, "O4": {"Vzz_1e21_V_per_m2": 8.28, "asymmetry": 0.4, "Vzz_axis": "towards a neighbouring P", "isotope": "17O", "quadrupole_coupling_size_MHz": 5.12, "highest_NQR_line_MHz": 1.49}, "O5": {"Vzz_1e21_V_per_m2": 7.95, "asymmetry": 0.1, "Vzz_axis": "towards a neighbouring P", "isotope": "17O", "quadrupole_coupling_size_MHz": 4.92, "highest_NQR_line_MHz": 1.47}, "O6": {"Vzz_1e21_V_per_m2": 7.9, "asymmetry": 0.07, "Vzz_axis": "towards a neighbouring P", "isotope": "17O", "quadrupole_coupling_size_MHz": 4.89, "highest_NQR_line_MHz": 1.47}, "O7": {"Vzz_1e21_V_per_m2": 8.11, "asymmetry": 0.1, "Vzz_axis": "towards a neighbouring P", "isotope": "17O", "quadrupole_coupling_size_MHz": 5.02, "highest_NQR_line_MHz": 1.5}, "O8": {"Vzz_1e21_V_per_m2": 12.2, "asymmetry": 0.71, "Vzz_axis": "at 30° to the line to its nearest atom, an H", "isotope": "17O", "quadrupole_coupling_size_MHz": 7.58, "highest_NQR_line_MHz": 2.1}, "O9": {"Vzz_1e21_V_per_m2": 10.7, "asymmetry": 0.91, "Vzz_axis": "at 35° to the line to its nearest atom, an H", "isotope": "17O", "quadrupole_coupling_size_MHz": 6.63, "highest_NQR_line_MHz": 1.78}}}, "ground_state": {"method": "r²SCAN+rVV10", "program": "our DFT code", "energy_above_hull_meV_per_atom": 87, "magnetic_order_without_4f_moments": "none"}, "notes_on_the_results": {"notes": ["In 10²¹ V/m², Vzz comes out as −8.02 (asymmetry 0.50) at Tb. That isn't given as a value, since the 4f electrons are frozen as a round shell, which leaves out their own gradient.", "By Löwdin's projections, O2's p orbital along the axis of Vzz holds 1.46 electrons, and the two across it 1.81 each on average; O8's p orbital along the axis of Vzz holds 1.46 electrons, and the two across it 1.81 each on average; O9's p orbital along the axis of Vzz holds 1.48 electrons, and the two across it 1.79 each on average. These counts move charge from anions to cations, so they compare only between sites with like neighbours, and to about 0.03 electron. In our tests such counts followed large changes of a gradient, but not always those of about 10%.", "Where the asymmetry is near 1, Vzz's sign and axis say little."]}, "run_times": {"this_property": ["Our DFT code, r²SCAN+rVV10 single point with electric field gradients (80 atoms, 60 k-points): 50 s on 16 vCPUs (AMD EPYC).", "Our DFT code, r²SCAN+rVV10 single point (80 atoms, 60 k-points): 76 s on 16 vCPUs (AMD EPYC).", "Together these used 34 vCPU-minutes."]}}